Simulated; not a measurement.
{"formula": "ZnInAsTe", "space_group": "R3m", "property": "point defect", "of": {"defect": "In on Zn's site"}, "method": {"name": "r²SCAN+rVV10 supercell at one k-point, searched from several starting structures in PBEsol, corrected for its size, and set against HSE06's band edges", "program": "VASP 6.6.1, with our DFT code for the band edges and the permittivity, and pydefect 0.10.1 for the correction", "known_error": "This sort of defect wasn't checked systematically, but donors' levels deeper than 0.1 eV were 0.4 eV from measured ones on average, and anion vacancies' 0.6 eV; formation energies were 0.5 eV off for Schottky and Frenkel pairs, nearly all in halides, and a like calculation of neutral oxygen vacancies was 0.8 eV off."}, "notes": ["Charges from +1 to −1 were calculated, in a supercell of 48 atoms whose images lie 11.4 Å apart. There, at one mean-value k-point, away from Γ, VASP relaxed eleven defect structures with PBEsol, and then, with r²SCAN+rVV10, the best at each charge that the defect held. A relaxation stops, often at its first step in the second functional, once it is predicted to gain under 4 meV more in the first or 8 meV in the second, and that gain is counted. One that runs out of steps may have up to 50 meV left. The size correction (after Kumagai and Oba) uses a static permittivity of 12.9.", "Only the nearest neighbours are listed, so longer bonds may be left out.", "The remaining notes are on the crystal's structure and ground state.", "Without spin–orbit coupling, a narrow gap in r²SCAN+rVV10 of a compound of Sb, Te, Hg or Tl can be too wide as well as too narrow.", "With spin–orbit coupling a gap in r²SCAN+rVV10 is usually too narrow, so it needn't be nearer the real one than the gap without."], "caution": "Some of these results are doubtful; see the notes after them.", "values": {"host_band_gap_eV": 1.01, "stable_charges": [1, 0], "transition_levels": [{"charges": "+1/0", "above_valence_band_eV": 1.01, "below_conduction_band_eV": 0.01, "kind": "shallow donor"}], "formation_energy_with_fermi_level_at_valence_band_top_eV": {"+1": -0.57, "0": 0.43}, "formation_energy_with_fermi_level_in_mid_gap_eV": -0.07, "growth_for_these_energies": {"favours_the_defect": "most", "chemical_potentials_from_elements_at_0_K_eV": {"In": -0.01, "Zn": -0.2}, "in_equilibrium_with": ["the phases into which the crystal would decompose, in its place", "solid ZnTe from the Materials Project", "solid InTe (structure by analogy)"]}, "opposite_growth": {"chemical_potentials_from_elements_at_0_K_eV": {"In": -0.52, "Zn": -0.2}, "in_equilibrium_with": ["the phases into which the crystal would decompose, in its place", "solid InAs from the Materials Project", "solid Zn₃As₂ from the Materials Project", "solid ZnAs₂ from the Materials Project"], "adds_to_formation_energy_eV": 0.51}}, "structure": {"cell": {"a": 4.303, "c": 21.095}, "sites": [["Zn", "3a", 0, 0, 0], ["In", "3a", 0, 0, 0.4875], ["As", "3a", 0, 0, 0.1149], ["Te", "3a", 0, 0, 0.6227]], "relaxed_in": "r²SCAN+rVV10", "starting_structure": "a calculated one, made by putting other elements into a structure from the Materials Project or the Crystallography Open Database and relaxing it with the learned potential PET-OMat"}, "ground_state": {"method": "r²SCAN+rVV10", "program": "our DFT code", "energy_above_hull_meV_per_atom": 10, "magnetic_order": "none"}, "notes_on_the_results": {"notes": ["Aligned by the mean electrostatic potential, HSE06's valence-band top lies 0.20 eV below r²SCAN+rVV10's, and its conduction-band bottom 0.16 eV above r²SCAN+rVV10's, whose gap is 0.66 eV with the supercell's settings. These values leave out spin–orbit coupling, which narrows the ground state's gap by 0.19 eV. Unless it is said below, a deep level stays put while those edges move, so its depth changes by that edge's shift.", "The level (+1/0) is shallow: no deeper state of its electron was found by a search that began in PBEsol, and a hydrogen-like model with a calculated band mass of 0.079 free-electron masses binds it by under 0.01 eV.", "At a charge of +1, it has 1 As at 2.61 Å and 3 Te at 2.82 Å, where Zn had 1 As at 2.42 Å and 3 Te at 2.65 Å.", "These energies put the crystal 10 meV per atom above its competing phases of other formulas, which is within the functional's error, so it is taken as level with them, which narrows the chemical potentials' range or fixes them.", "At a charge of −1 the extra electrons spread widely from each of the search's usual starting structures that settled in PBEsol, whose conduction band lies too low. So four distorted starting structures were relaxed again at a k-point where that band lies 0.21 eV higher. The lowest structure that kept those electrons localised was relaxed in r²SCAN+rVV10 at the usual k-point, and kept them there too.", "With the Fermi level at the valence-band top, the formation energy is 3.04 eV at a charge of −1. By these runs that charge is never stable, and in a larger cell the defect may not keep it.", "With the Fermi level less than 0.57 eV above the valence-band top its energy is below zero, so it would form until it had pushed the Fermi level back."]}, "run_times": {"this_property": ["Our DFT code, r²SCAN single point, 2 runs (4 atoms): 5 s (108 k-points) and 6 s (392 k-points) on 4 vCPUs.", "Our DFT code, r²SCAN single point with band energies, 5 runs (4 atoms, 196 k-points): from 7 s (bands at 4 k-points) to 19 s (bands at 150 k-points) on 4 vCPUs, summing to 52 s.", "Our DFT code, HSE06 single point with band energies (4 atoms, 196 k-points, bands at 2 k-points): 53 s on 16 vCPUs (AMD EPYC).", "Our DFT code, r²SCAN DFPT Γ-point phonons, permittivity and Born charges with their ground state (4 atoms, 392 k-points, further k-points of its own for the field's response): 73 s on 16 vCPUs (AMD EPYC).", "pydefect, finite-size charge corrections, 12 runs: 2 s each on 4 vCPUs (AMD EPYC), summing to 24 s.", "Its runs, timed or not, include those on the perfect crystal, and any on an element, but not those behind its hull of competing phases."]}}